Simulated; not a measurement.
{"material": "Pb(111) on Pt₂Si(112) (ThH₂ structure)", "family": "metal films on silicides and a germanide", "design": {"metal": "Pb(111)", "substrate": "Pt2Si(112)"}, "interface": "Pb(111) on Pt₂Si(112) (ThH₂ structure)", "metal_structure": "fcc", "model": "A clean film on a clean face, at 0 K. It is strained to a common cell with at least six of its atoms to a layer, and never to a smaller one or a multiple of that, even where the two lattices match, so it usually meets the face at many different sites. The work of adhesion is the work to part them, or twice the metal's surface energy if that is less. The contact angle follows from it by the Young–Dupré equation.", "method": "r²SCAN+rVV10 with PAW at 450 eV, in the DFT code. The learned potential PET-MAD searched for the face's reconstruction and the film's placing, and DFT relaxed the lowest that it found, with the ceramic's lower half held and the film's outer layers rigid. There is no dipole correction. Each material's crystal and surface energy, and an insulator's band edges, were calculated once beforehand, and aren't among this design's timed runs.", "check_against_measurements": {"summary": "No measurement of wetting was found for these crystals, so the values are unchecked. On insulating oxides and halides, the same method's changes were 0.73 J/m² off, against 0.84 for predicting none.", "properties": {}}, "known_limit": "The work to part is the strained film's, while the metal's surface energy is the unstrained one. The contact angle, the cap on the work of adhesion and any interface energy therefore mix the two, and may be biased where the strain changes the film's area by over 5%, as it does in this cell. The size of that bias wasn't calculated.", "caution": "Some of these results are doubtful; see the notes after them.", "work_of_adhesion_J_per_m2": 0.93, "work_to_part_J_per_m2": 1.81, "work_to_part_before_sides_relax_J_per_m2": 2.35, "work_to_part_by_PET_MAD_J_per_m2": 1.56, "given_back_as_sides_relax_J_per_m2": {"film": 0.43, "ceramic": 0.11}, "contact_angle_degrees": 0, "metal_surface_energy_J_per_m2": 0.47, "ceramic_surface_energy_mean_of_both_faces_J_per_m2": 1.81, "first_layer_above_highest_ceramic_atom_angstrom": 2.23, "first_layer_to_nearest_ceramic_atom": {"Pb–Si": {"least_angstrom": 3.17, "mean_angstrom": 3.32, "film_atoms": 12, "film_atoms_near_the_least": 11, "near_means_within_angstrom": 0.35}, "Pb–Pt": {"least_angstrom": 3.0, "mean_angstrom": 3.03, "film_atoms": 12, "film_atoms_near_the_least": 12, "near_means_within_angstrom": 0.35}}, "in_the_top_angstrom_of_a_cell_of_the_bare_face": "1 Si and 2 Pt", "area_angstrom2": 135.8, "film_principal_strains": [0.059, 0.0055], "angle_as_laid_between_film_shortest_in_plane_bond_and_face_shortest_repeat_degrees": 31.3, "k_mesh": [3, 2, 1], "crystals": ["Pt₂Si is indexed in I4/mmm, with a = 3.935 Å, c = 5.933 Å, as DFT relaxed it. It started from the Crystallography Open Database's entry 1539010, which PET-MAD relaxed first."], "structure_relaxed_by_PET_MAD": {"cell_angstrom": [[-11.129, 0.0, 0.0], [0.0, -12.201, 0.0], [0.0, 0.0, 30.265]], "elements": ["Si", "Si", "Si", "Si", "Si", "Si", "Pt", "Pt", "Pt", "Pt", "Pt", "Pt", "Pt", "Pt", "Pt", "Pt", "Pt", "Pt", "Si", "Si", "Si", "Si", "Si", "Si", "Pt", "Pt", "Pt", "Pt", "Pt", "Pt", "Pt", "Pt", "Pt", "Pt", "Pt", "Pt", "Si", "Si", "Si", "Si", "Si", "Si", "Pt", "Pt", "Pt", "Pt", "Pt", "Pt", "Pt", "Pt", "Pt", "Pt", "Pt", "Pt", "Pt", "Pt", "Pt", "Pt", "Pt", "Pt", "Pt", "Pt", "Pt", "Pt", "Pt", "Pt", "Si", "Si", "Si", "Si", "Si", "Si", "Pt", "Pt", "Pt", "Pt", "Pt", "Pt", "Pt", "Pt", "Pt", "Pt", "Pt", "Pt", "Si", "Si", "Si", "Si", "Si", "Si", "Pb", "Pb", "Pb", "Pb", "Pb", "Pb", "Pb", "Pb", "Pb", "Pb", "Pb", "Pb", "Pb", "Pb", "Pb", "Pb", "Pb", "Pb", "Pb", "Pb", "Pb", "Pb", "Pb", "Pb", "Pb", "Pb", "Pb", "Pb", "Pb", "Pb", "Pb", "Pb", "Pb", "Pb", "Pb", "Pb", "Pb", "Pb", "Pb", "Pb", "Pb", "Pb", "Pb", "Pb", "Pb", "Pb", "Pb", "Pb"], "positions_angstrom": [[-2.785, -5.712, 5.5], [-8.349, -5.712, 5.5], [-2.785, -1.645, 5.5], [-8.349, -1.645, 5.5], [-2.785, -9.779, 5.5], [-8.349, -9.779, 5.5], [-4.129, -7.745, 5.642], [-9.694, -7.745, 5.642], [-4.129, -3.678, 5.642], [-9.694, -3.678, 5.642], [-4.129, -11.812, 5.642], [-9.694, -11.812, 5.642], [-1.443, -7.745, 5.645], [-7.008, -7.745, 5.645], [-1.443, -3.678, 5.645], [-7.008, -3.678, 5.645], [-1.443, -11.812, 5.645], [-7.008, -11.812, 5.645], [-0.001, -7.744, 7.542], [-5.566, -7.744, 7.542], [-0.001, -3.677, 7.542], [-5.566, -3.677, 7.542], [-0.001, -11.811, 7.542], [-5.566, -11.811, 7.542], [-1.387, -5.711, 7.583], [-6.951, -5.711, 7.583], [-1.387, -1.644, 7.583], [-6.951, -1.644, 7.583], [-1.387, -9.778, 7.583], [-6.951, -9.778, 7.583], [-4.179, -5.71, 7.583], [-9.744, -5.71, 7.583], [-4.179, -1.644, 7.583], [-9.744, -1.644, 7.583], [-4.179, -9.777, 7.583], [-9.744, -9.777, 7.583], [-2.782, -5.71, 9.574], [-8.346, -5.71, 9.574], [-2.782, -1.643, 9.574], [-8.346, -1.643, 9.574], [-2.782, -9.777, 9.574], [-8.346, -9.777, 9.574], [-4.173, -7.743, 9.574], [-9.738, -7.743, 9.574], [-4.173, -3.676, 9.574], [-9.738, -3.676, 9.574], [-4.173, -11.81, 9.574], [-9.738, -11.81, 9.574], [-1.391, -7.743, 9.574], [-6.955, -7.743, 9.574], [-1.391, -3.676, 9.574], [-6.955, -3.676, 9.574], [-1.391, -11.81, 9.574], [-6.955, -11.81, 9.574], [-1.38, -5.708, 11.582], [-6.941, -5.711, 11.575], [-1.38, -1.654, 11.588], [-6.943, -1.645, 11.586], [-1.374, -9.784, 11.573], [-6.942, -9.79, 11.581], [-4.18, -5.709, 11.585], [-9.747, -5.714, 11.574], [-4.179, -1.657, 11.589], [-9.743, -1.646, 11.588], [-4.182, -9.787, 11.575], [-9.745, -9.791, 11.584], [0.004, -7.747, 11.679], [-5.561, -7.748, 11.677], [0.003, -3.678, 11.698], [-5.56, -3.678, 11.702], [0.004, -11.819, 11.695], [-5.56, -11.82, 11.696], [-4.158, -7.761, 13.709], [-9.723, -7.764, 13.712], [-4.164, -3.685, 13.771], [-9.72, -3.69, 13.728], [-4.152, -11.834, 13.728], [-9.726, -11.847, 13.761], [-1.393, -7.756, 13.713], [-6.958, -7.762, 13.708], [-1.388, -3.684, 13.764], [-6.961, -3.688, 13.736], [-1.394, -11.835, 13.728], [-6.951, -11.84, 13.759], [-2.776, -5.719, 13.559], [-8.342, -5.722, 13.545], [-2.777, -1.668, 13.581], [-8.339, -1.658, 13.576], [-2.773, -9.797, 13.545], [-8.342, -9.802, 13.557], [-11.259, -9.783, 15.511], [-13.878, -11.972, 16.526], [-11.002, -5.74, 15.51], [-13.899, -7.512, 16.421], [-16.552, -9.784, 15.499], [-16.692, -13.869, 15.516], [-13.916, -4.126, 16.429], [-16.806, -5.754, 15.507], [-8.346, -11.398, 16.404], [-11.101, -13.882, 15.518], [-8.298, -3.675, 16.577], [-8.339, -8.033, 16.401], [-10.064, -9.19, 19.121], [-11.356, -12.192, 18.876], [-10.658, -3.541, 18.993], [-11.985, -6.558, 19.095], [-13.808, -9.669, 19.056], [-16.253, -12.22, 18.924], [-13.788, -2.204, 19.055], [-15.645, -6.557, 19.15], [-17.549, -9.2, 19.061], [-8.242, -13.417, 18.924], [-16.937, -3.529, 18.938], [-8.234, -6.076, 19.072], [-8.226, -8.627, 21.905], [-10.081, -11.677, 21.905], [-8.226, -2.527, 21.905], [-10.081, -5.577, 21.905], [-11.936, -8.627, 21.905], [-13.79, -11.677, 21.905], [-11.936, -2.527, 21.905], [-13.79, -5.577, 21.905], [-15.645, -8.627, 21.905], [-17.5, -11.677, 21.905], [-15.645, -2.527, 21.905], [-17.5, -5.577, 21.905], [-11.936, -10.66, 24.765], [-13.79, -13.711, 24.765], [-11.936, -4.56, 24.765], [-13.79, -7.61, 24.765], [-15.645, -10.66, 24.765], [-17.5, -13.711, 24.765], [-15.645, -4.56, 24.765], [-17.5, -7.61, 24.765], [-8.226, -10.66, 24.765], [-10.081, -13.711, 24.765], [-8.226, -4.56, 24.765], [-10.081, -7.61, 24.765]]}, "structure_relaxed_by_DFT": {"cell_angstrom": [[-11.129, 0.0, 0.0], [0.0, -12.201, 0.0], [0.0, 0.0, 30.265]], "elements": ["Si", "Si", "Si", "Si", "Si", "Si", "Pt", "Pt", "Pt", "Pt", "Pt", "Pt", "Pt", "Pt", "Pt", "Pt", "Pt", "Pt", "Si", "Si", "Si", "Si", "Si", "Si", "Pt", "Pt", "Pt", "Pt", "Pt", "Pt", "Pt", "Pt", "Pt", "Pt", "Pt", "Pt", "Si", "Si", "Si", "Si", "Si", "Si", "Pt", "Pt", "Pt", "Pt", "Pt", "Pt", "Pt", "Pt", "Pt", "Pt", "Pt", "Pt", "Pt", "Pt", "Pt", "Pt", "Pt", "Pt", "Pt", "Pt", "Pt", "Pt", "Pt", "Pt", "Si", "Si", "Si", "Si", "Si", "Si", "Pt", "Pt", "Pt", "Pt", "Pt", "Pt", "Pt", "Pt", "Pt", "Pt", "Pt", "Pt", "Si", "Si", "Si", "Si", "Si", "Si", "Pb", "Pb", "Pb", "Pb", "Pb", "Pb", "Pb", "Pb", "Pb", "Pb", "Pb", "Pb", "Pb", "Pb", "Pb", "Pb", "Pb", "Pb", "Pb", "Pb", "Pb", "Pb", "Pb", "Pb", "Pb", "Pb", "Pb", "Pb", "Pb", "Pb", "Pb", "Pb", "Pb", "Pb", "Pb", "Pb", "Pb", "Pb", "Pb", "Pb", "Pb", "Pb", "Pb", "Pb", "Pb", "Pb", "Pb", "Pb"], "positions_angstrom": [[-2.785, -5.712, 5.5], [-8.349, -5.712, 5.5], [-2.785, -1.645, 5.5], [-8.349, -1.645, 5.5], [-2.785, -9.779, 5.5], [-8.349, -9.779, 5.5], [-4.129, -7.745, 5.642], [-9.694, -7.745, 5.642], [-4.129, -3.678, 5.642], [-9.694, -3.678, 5.642], [-4.129, -11.812, 5.642], [-9.694, -11.812, 5.642], [-1.443, -7.745, 5.645], [-7.008, -7.745, 5.645], [-1.443, -3.678, 5.645], [-7.008, -3.678, 5.645], [-1.443, -11.812, 5.645], [-7.008, -11.812, 5.645], [-0.001, -7.744, 7.542], [-5.566, -7.744, 7.542], [-0.001, -3.677, 7.542], [-5.566, -3.677, 7.542], [-0.001, -11.811, 7.542], [-5.566, -11.811, 7.542], [-1.387, -5.711, 7.583], [-6.951, -5.711, 7.583], [-1.387, -1.644, 7.583], [-6.951, -1.644, 7.583], [-1.387, -9.778, 7.583], [-6.951, -9.778, 7.583], [-4.179, -5.71, 7.583], [-9.744, -5.71, 7.583], [-4.179, -1.644, 7.583], [-9.744, -1.644, 7.583], [-4.179, -9.777, 7.583], [-9.744, -9.777, 7.583], [-2.782, -5.71, 9.574], [-8.346, -5.71, 9.574], [-2.782, -1.643, 9.574], [-8.346, -1.643, 9.574], [-2.782, -9.777, 9.574], [-8.346, -9.777, 9.574], [-4.173, -7.743, 9.574], [-9.738, -7.743, 9.574], [-4.173, -3.676, 9.574], [-9.738, -3.676, 9.574], [-4.173, -11.81, 9.574], [-9.738, -11.81, 9.574], [-1.391, -7.743, 9.574], [-6.955, -7.743, 9.574], [-1.391, -3.676, 9.574], [-6.955, -3.676, 9.574], [-1.391, -11.81, 9.574], [-6.955, -11.81, 9.574], [-1.38, -5.706, 11.567], [-6.941, -5.707, 11.563], [-1.382, -1.647, 11.575], [-6.946, -1.645, 11.574], [-1.377, -9.784, 11.562], [-6.944, -9.784, 11.569], [-4.184, -5.706, 11.568], [-9.752, -5.707, 11.561], [-4.181, -1.648, 11.574], [-9.746, -1.643, 11.573], [-4.186, -9.784, 11.561], [-9.748, -9.784, 11.57], [0.001, -7.746, 11.629], [-5.564, -7.746, 11.629], [-0.002, -3.673, 11.647], [-5.561, -3.674, 11.648], [0.002, -11.818, 11.646], [-5.565, -11.818, 11.645], [-4.164, -7.751, 13.629], [-9.727, -7.743, 13.635], [-4.165, -3.673, 13.672], [-9.72, -3.677, 13.648], [-4.155, -11.824, 13.649], [-9.729, -11.828, 13.668], [-1.401, -7.749, 13.63], [-6.966, -7.744, 13.635], [-1.397, -3.675, 13.671], [-6.969, -3.678, 13.653], [-1.405, -11.824, 13.652], [-6.959, -11.826, 13.668], [-2.781, -5.714, 13.536], [-8.348, -5.714, 13.516], [-2.781, -1.663, 13.561], [-8.344, -1.64, 13.557], [-2.782, -9.786, 13.518], [-8.345, -9.785, 13.54], [-11.251, -9.79, 15.451], [-13.878, -11.926, 16.434], [-11.026, -5.724, 15.453], [-13.906, -7.566, 16.296], [-16.569, -9.796, 15.443], [-16.707, -13.858, 15.446], [-13.931, -4.214, 16.326], [-16.796, -5.735, 15.455], [-8.364, -11.345, 16.313], [-11.107, -13.87, 15.44], [-8.316, -3.72, 16.448], [-8.341, -8.008, 16.289], [-10.078, -9.21, 18.951], [-11.356, -12.212, 18.741], [-10.628, -3.575, 18.885], [-12.052, -6.56, 18.971], [-13.768, -9.658, 18.977], [-16.22, -12.234, 18.808], [-13.766, -2.285, 18.793], [-15.622, -6.562, 19.011], [-17.566, -9.226, 18.91], [-8.217, -13.448, 18.667], [-16.952, -3.545, 18.817], [-8.195, -6.105, 18.981], [-8.234, -8.583, 21.698], [-10.089, -11.633, 21.698], [-8.234, -2.483, 21.698], [-10.089, -5.533, 21.698], [-11.944, -8.583, 21.698], [-13.799, -11.633, 21.698], [-11.944, -2.483, 21.698], [-13.799, -5.533, 21.698], [-15.653, -8.583, 21.698], [-17.508, -11.633, 21.698], [-15.653, -2.483, 21.698], [-17.508, -5.533, 21.698], [-11.944, -10.617, 24.558], [-13.799, -13.667, 24.558], [-11.944, -4.516, 24.558], [-13.799, -7.566, 24.558], [-15.653, -10.617, 24.558], [-17.508, -13.667, 24.558], [-15.653, -4.516, 24.558], [-17.508, -7.566, 24.558], [-8.234, -10.617, 24.558], [-10.089, -13.667, 24.558], [-8.234, -4.516, 24.558], [-10.089, -7.566, 24.558]]}, "work_of_adhesion_is_capped": "The calculated work to part is larger than the metal's own work of cohesion, so the work of adhesion is the latter. The work to part is the interface's, and a margin of under about 0.1 J/m² doesn't settle which would break first.", "notes_on_the_results": {"warnings": ["The first layer's atoms have moved sideways against one another by 1.2 Å in rms, so that layer has turned or rearranged under the rest of the film, and the results are for that structure. In PET-MAD this placing takes 1.56 J/m² to part, against a median of 1.40 for all 16.", "Relaxed from where they part, the two sides would give 1.92 J/m². The work to part is less, since a side lies lower when it's relaxed as it was first made."]}, "run_times": ["search of a film's placings with PET-MAD (138 atoms): 145 s on 16 vCPUs (AMD EPYC).", "r²SCAN+rVV10 relaxation of a slab, 5 runs (48 to 138 atoms): 45 to 868 s each on 16 vCPUs (AMD EPYC, Intel Xeon)."]}